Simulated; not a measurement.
{"formula": "LuBiO4", "space_group": "C2/c", "property": "vacancy", "of": {"defect": "O vacancy", "site": ["O", "8f", 0.1824, 0.2807, 0.672], "charge": 0}, "method": {"name": "r²SCAN supercell, relaxed in a fixed cell", "program": "dft", "known_error": "In 25 pure metals the vacancy's energy was 0.3 eV from the measured one on average and up to 1.1 eV off, and O's in twelve oxides 0.8 eV and up to 1.9; no alloy or metallic compound was checked, and of magnetic compounds only two oxides, whose O vacancies were 0.3 and 0.9 eV too high."}, "notes": ["It is in a supercell of 72 atoms that repeats every 10.2 Å.", "In the compound the chemical potential of O is at most its element's, and wherever it is lower, the vacancy costs less by as much.", "Only the neutral defect was calculated, though in a crystal with a gap a charged one may cost less.", "An element's sites are numbered in the order in which the structure lists them.", "The values leave out spin–orbit coupling."], "structure": {"cell": {"a": 7.169, "b": 10.979, "c": 5.201, "beta": 131.8}, "sites": [["Lu", "4e", 0, 0.134, 0.25], ["Bi", "4e", 0, 0.6065, 0.25], ["O", "8f", 0.1824, 0.2807, 0.672], ["O", "8f", 0.248, 0.0279, 0.761]], "relaxed_in": "r²SCAN", "starting_structure": "a calculated one from the Open Quantum Materials Database"}, "values": {"formation_energy_with_its_atom_put_in_its_element_eV": 1.0, "the_same_with_no_atom_moved_eV": 2.49, "element_as": "O₂ molecules", "change_of_net_moment_muB": 0.0}, "ground_state": {"method": "r²SCAN", "program": "dft", "energy_above_hull_meV_per_atom": 0, "magnetic_order": "none"}, "notes_on_the_results": {"notes": ["Of the sites that DFT relaxed, the cheapest is O1.", "Relaxing moves the nearest atoms: 1 Bi by 0.39 Å inwards; 2 Lu by 0.20 Å outwards.", "The crystal's gap in r²SCAN is 0.99 eV, and the vacancy leaves no level deep in it, and no free electrons or holes. Its filled levels lie in the valence band or near it, so any electrons that it frees lie that low, which doesn't rule out a deep donor.", "A learned potential (PET-OMat) gave DFT its first guesses, and found no other low minimum by pushing the atoms around this vacancy. Also relaxed: O1 from the undistorted crystal, 0.04 eV higher (its largest move is O's 0.26 Å and its highest filled level lies about 0.3 eV above the valence band); O2, 0.33 eV higher (its largest move is O's 0.37 Å and its highest filled level lies about 0.3 eV above the valence band).", "The remaining notes are on the crystal's structure and ground state.", "At its size, the gap in r²SCAN is typically 20 to 40% too narrow, by our tests, and can be under half the real one."]}, "run_times": {"this_property": ["The learned potential PET-OMat, relaxations of a supercell with a vacancy (71 atoms, 2 defect positions): 57 s on 16 vCPUs (Intel Xeon).", "r²SCAN relaxation in a fixed cell, 6 runs (16 k-points): from 49 s to 2.3 min (both of those: 71 atoms, 7 steps) on 16 vCPUs, summing to 9.7 min.", "r²SCAN single point, 15 runs: from 14 s (12 atoms, 288 k-points) to 3.0 min (71 atoms, 48 k-points) on 16 vCPUs, summing to 22 min.", "r²SCAN single point (12 atoms, 96 k-points): 5 s on 4 vCPUs (AMD EPYC).", "Together these used 8.6 vCPU-hours.", "Its runs, timed or not, include those on the perfect crystal, but not any shared ones behind its element's energy."]}}